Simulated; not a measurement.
{"formula": "Ag3NiF6", "space_group": "P2_1/c", "property": "band gap and magnetic moments under pressure", "method": {"name": "r²SCAN+U (U = 2.4 eV on Ni), from cells of slightly less and more volume with the shape and atoms relaxed, at 0 K", "program": "dft", "known_error": "In our tests of r²SCAN on nine mostly stiff crystals without moments, the gap's dE/d ln V was on average 1.0 eV from the measured one and its dE/dP 7 meV per GPa, though a soft crystal's error per GPa can be many times that, and those tests say nothing of a magnet's slopes."}, "notes": ["The remaining notes are on the crystal's structure and ground state.", "r²SCAN+U can choose the wrong magnetic order, or give one to a crystal that really has none."], "caution": "Some of these results are doubtful; see the notes after them.", "values": {"gap_slope_with_pressure_meV_per_GPa": 10.7, "gap_slope_with_log_volume_eV": -0.81, "least_direct_gap_slope_with_log_volume_eV": -0.74, "log_moment_slope_with_log_volume": 0.1, "hydrostatic_bulk_modulus_GPa": 75.8}, "structure": {"cell": {"a": 5.459, "b": 5.648, "c": 10.023, "beta": 120.05}, "sites": [["Ag", "2a", 0, 0, 0], ["Ag", "4e", 0.2683, 0.0537, 0.7561], ["Ni", "2d", 0.5, 0, 0.5], ["F", "4e", 0.1876, 0.0335, 0.287], ["F", "4e", 0.2623, 0.6966, 0.0581], ["F", "4e", 0.3697, 0.2089, 0.0604]], "relaxed_in": "r²SCAN+U (U = 2.4 eV on Ni)", "starting_structure": "a calculated one from the Alexandria database"}, "ground_state": {"method": "r²SCAN+U", "program": "dft", "energy_above_hull_meV_per_atom": 12, "band_gap_eV": 0.29, "magnetic_order": "ferrimagnetic"}, "notes_on_the_results": {"notes": ["With 1% less and more volume (steps of 0.01 in ln V), and the shape and atoms relaxed, in the same magnetic order, the pressure changes by +0.78 and −0.74 GPa, which is a bulk modulus of 75.8 GPa. Each 1% of volume changes a by 0.37%, b by 0.20% and c by 0.56%, and the angles too.", "The r²SCAN+U gap changes by +8 meV when squeezed and by −8 meV when stretched, so dE/d ln V is −0.81 eV and dE/dP is 10.7 meV per GPa.", "The least direct gap changes by +8 meV when squeezed and by −7 meV when stretched, so its dE/d ln V is −0.74 eV and its dE/dP is 9.8 meV per GPa.", "The integral of the spin density's size, which is 0.28 μB per atom, changes by −0.10% when squeezed and by +0.10% when stretched, so d ln m/d ln V is 0.10. The net moment doesn't change.", "A slope of under 1 eV in the volume is within the method's error, so even its sign is unsure.", "The remaining notes are on the crystal's structure and ground state.", "The crystal has moments on Ag, which has no U, and in our tests on such compounds so narrow a gap in r²SCAN+U was typically a seventh of HSE06's."]}, "run_times": {"this_property": ["r²SCAN+U relaxation in a fixed cell, 9 runs (20 atoms, 150 k-points, spin-polarised): from 29 s (1 step) to 73 s (5 steps) on 16 vCPUs (AMD EPYC), summing to 7.4 min.", "r²SCAN+U single point with band energies, 3 runs (20 atoms, 150 k-points, spin-polarised): from 45 s to 47 s (both of those: bands at 162 k-points) on 16 vCPUs (AMD EPYC), summing to 2.3 min.", "Together these used 2.6 vCPU-hours."]}}